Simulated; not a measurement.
{"property": "XPS core-level shifts at a defect", "host": "fluorite CaF₂", "formula": "CaF2", "space_group": "Fm-3m", "defect": "a vacancy of F", "symbol": "v_F(+1)", "charge": 1, "series": ["Core-level shifts of the host's atoms around native defects in fluorite CaF₂"], "method": "Every value is calculated by DFT, and not measured, in the plane-wave PAW program VASP 6.6.1. The cell has 120 sites, on a lattice from r²SCAN in our DFT code, with one mean-value k-point, a cutoff of 410 eV and the PAW files Ca_sv and F. The start is the lowest state of this charge in an earlier search of many sites, shapes and spins, in r²SCAN and HSE06. Its relaxation is in the meta-GGA r²SCAN, as a closed shell. That state's bonds, charges and core levels are used to choose at most three atoms, within 5.5 Å of the defect. On that structure, r²SCAN, the screened hybrid HSE06 and the GGA PBEsol give each one's binding energy as the difference of two total energies (ΔSCF), without and with a whole core hole. Its electron leaves the cell, the valence electrons relax, and the atoms and the other core electrons are held. The hole has no spin, and there is no spin–orbit coupling. Such an energy holds a constant of the PAW file, so only its shift is given, from a reference in the same supercell. Our own code aligns each cell with the perfect one by its far atoms' core levels, and takes out the potential of a charged defect's images, as Kumagai and Oba's point charges (Phys. Rev. B 89, 195205) in the crystal's calculated static permittivity. Bader charges are from critic2, with the smooth valence density summed in the whole density's basins, so they can differ from all-electron ones. The warm-ups start from neutral atoms' density, which in a charged cell draws a harmless warning from VASP's mixer (BRMIX).", "definitions": "A positive shift is to a higher binding energy. It's that between two peaks of one sample, with one Fermi level, in the limit of few defects. A defect that moves the Fermi level also moves all the peaks together, which isn't counted. A charged defect's own potential is counted, with no screening by free carriers or by a nearby defect of the other sign. The initial-state part is from the Kohn–Sham core level in the ground state, and the screening part is the rest, which is negative where the electrons screen the hole better than at the reference. The final state is the one that an SCF with a closed shell reached, and there are no satellites, widths or intensities. Few atoms lie beside a dilute defect, so a shift doesn't show that its peak could be seen. A small v is a vacancy.", "lab_check": "This method missed its lab check, whose mark was a mean miss of 25%. On 36 shifts of a host's atom with one or two known bonds changed, r²SCAN's mean miss was 0.63 eV, or 56% of the measured shifts' mean size (59% in HSE06 and 52% in PBEsol). Of the 34 that were measured at 0.3 eV or more, it gave 33 the right sign and 1 almost no shift, but it gave the smaller shift of Si–H in silicon the wrong sign. All are lines of O, C, Si, Ge or As, so no metal's line was checked, and none was measured at a lone defect in a bulk crystal. They are of the same bond at a surface, at an interface or in a film, where its strain, screening and charge differ. Our shift was too large in 13 of the 14 where our defect was charged (mostly O–H), and too small in 15 of the 22 where it was neutral. On 6 shifts between two forms of a guest, mostly in heavily doped or implanted samples, r²SCAN's mean miss was 2.55 eV (89%), with every sign right. Most of that miss is from two shifts in SiO₂ between forms of opposite charge, which it made about 2.5 times too large.", "known_error": "In our tests in r²SCAN, a cell about twice as large moved 35 shifts at 16 charged defects by a mean 0.02 eV (1.5% of their mean size) and at most 0.08, and 12 shifts at 6 neutral ones by a mean 0.04 eV (6%) and at most 0.15, at a deep defect in silicon. A cutoff of 600 eV with harder PAW files for the light elements moved 20 shifts by a mean 0.01 eV (0.7%). Like atoms' core levels in the perfect cells differ by up to 0.04 eV, and mostly by under 0.01, so a shift of under 0.1 eV means little. Searching 61 defects again, with three times the random moves, found a lower state at 7 of their 183 stable charges (4%).", "lines": [{"line": "Ca 2p", "atom": "Ca10", "which": "the Ca whose bonds the defect changes most, or one of several such, which is on or near a site of its own, 2.5 Å from the nearest part of the defect", "neighbours_in_r²SCAN": "7 F at 2.25 to 2.31 Å", "Bader_charge_in_r²SCAN_e": 1.68, "against": "the line of Ca in the perfect crystal", "shift_eV": {"r²SCAN": 0.42, "HSE06": 0.44, "PBEsol": 0.42}, "agreement_between_methods": "The three methods agree on the sign. They span 0.02 eV, or 5% of their mean size.", "parts_in_r²SCAN_eV": {"initial_state": 0.42, "screening": 0.0}, "alignment_and_images_included_in_r²SCAN_eV": 0.41, "reference_sites_in_r²SCAN": [{"neighbours": "8 F at 2.35 Å", "Bader_charge_e": 1.69}]}, {"line": "F 1s", "atom": "F3", "which": "of the F at and around the defect, the one with the largest initial-state shift, which is on or near a site of its own, 2.5 Å from the nearest part of the defect", "neighbours_in_r²SCAN": "4 Ca at 2.30 to 2.50 Å", "Bader_charge_in_r²SCAN_e": -0.85, "against": "the line of F in the perfect crystal", "shift_eV": {"r²SCAN": 0.67, "HSE06": 0.69, "PBEsol": 0.63}, "agreement_between_methods": "The three methods agree on the sign. They span 0.06 eV, or 9% of their mean size.", "parts_in_r²SCAN_eV": {"initial_state": 0.7, "screening": -0.03}, "alignment_and_images_included_in_r²SCAN_eV": 0.41, "reference_sites_in_r²SCAN": [{"neighbours": "4 Ca at 2.35 Å", "Bader_charge_e": -0.85}]}], "structure_in_r²SCAN": {"shape": "A 4-fold site of F is empty.", "largest_force_eV_per_Å": 0.03, "triplet_above_the_closed_shell_at_this_structure_and_k_point_eV": 7.88, "nearest_and_most_shifted_atoms": {"columns": "atom, x, y and z (Å from the defect's middle), Bader charge (e), and initial-state shift (eV; Ca 2p and F 1s) from its own site in the perfect crystal, or for one of the defect's own atoms from its reference", "rows": ["F1 2.473 0.006 0.006 -0.85 +0.70", "F2 -0.002 0.002 2.474 -0.85 +0.68", "F3 -2.474 -0.008 -0.009 -0.85 +0.70", "F4 0.003 0.000 -2.474 -0.85 +0.68", "F5 0.002 -2.474 0.000 -0.85 +0.68", "F6 -0.001 2.475 0.002 -0.85 +0.68", "Ca7 -1.460 1.461 -1.466 +1.68 +0.41", "Ca8 1.462 -1.463 -1.463 +1.68 +0.42", "Ca9 -1.461 -1.467 1.461 +1.68 +0.42", "Ca10 1.465 1.467 1.467 +1.68 +0.42", "F11 -2.737 -0.028 2.730 -0.84 +0.51", "F12 -2.737 2.730 -0.029 -0.84 +0.51", "F13 2.738 -2.731 -0.026 -0.84 +0.50", "F14 2.739 -0.026 -2.731 -0.84 +0.50", "F15 -0.022 2.739 -2.732 -0.84 +0.51", "F16 0.029 2.736 2.737 -0.84 +0.51", "F17 2.764 -2.766 -2.768 -0.84 +0.54", "F18 2.776 2.764 2.763 -0.84 +0.53"]}, "primitive_cell_Å": ["2.7193 -2.7193 0.0000", "-2.7193 0.0000 -2.7193", "2.7193 2.7193 0.0000"], "supercell_matrix": [[-4, -3, -1], [-2, 2, 1], [-2, -3, -4]], "nearest_image_Å": 12.8}, "run_times": ["r²SCAN relaxation in VASP, with core levels and a triplet's single point (119 atoms): 518 s on 16 vCPUs (AMD EPYC).", "r²SCAN relaxation of the perfect cell in VASP, with core levels (120 atoms): 213 s on 16 vCPUs (AMD EPYC).", "r²SCAN single point in VASP, and its Bader charges in critic2, 2 runs (119 to 120 atoms): 177 to 225 s each on 16 vCPUs (AMD EPYC, Intel Xeon).", "r²SCAN single points without a core hole and with each, in VASP, from a semilocal warm-up, 3 runs (119 to 120 atoms): 411 to 632 s each on 16 vCPUs (AMD EPYC, Intel Xeon).", "HSE06 single point without a core hole, in VASP, from a semilocal warm-up, 2 runs (119 to 120 atoms): 633 to 981 s each on 16 vCPUs (AMD EPYC).", "HSE06 single point with a core hole, in VASP, from a semilocal warm-up, 4 runs (119 to 120 atoms): 547 to 861 s each on 16 vCPUs (AMD EPYC, Intel Xeon).", "PBEsol single points without a core hole and with each, in VASP, from a semilocal warm-up, 3 runs (119 to 120 atoms): 162 to 278 s each on 16 vCPUs (AMD EPYC, Intel Xeon).", "PBEsol single point without a core hole, in VASP, from a semilocal warm-up (120 atoms): 163 s on 16 vCPUs (AMD EPYC)."]}